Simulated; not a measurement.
{"formula": "FeP2O7", "space_group": "P-1", "property": "band gap", "method": {"name": "HSE06, without phonons or spin–orbit coupling", "program": "dft", "known_error": "In our tests on 44 magnetic insulators of 3d metals, HSE06 missed the measured gap, mostly an edge of absorption, by 0.7 eV on average, and was usually too wide."}, "notes": ["Whether the gap is direct is judged in the zone of the magnetic cell, which is twice as large as the crystal's primitive cell and folds its bands.", "The remaining notes are on the crystal's structure and ground state.", "r²SCAN+U can choose the wrong magnetic order, or give one to a crystal that really has none."], "caution": "The crystal's structure or ground state is in some doubt; see the notes after the results.", "structure": {"cell": {"a": 6.33, "b": 6.556, "c": 6.862, "alpha": 91.84, "beta": 114.86, "gamma": 91.74}, "sites": [["Fe", "2i", 0.1075, 0.3496, 0.2111], ["P", "2i", 0.0875, 0.8473, 0.2866], ["P", "2i", 0.3352, 0.6185, 0.6669], ["O", "2i", 0.0561, 0.6654, 0.13], ["O", "2i", 0.1436, 0.0507, 0.2213], ["O", "2i", 0.1385, 0.1258, 0.6816], ["O", "2i", 0.2038, 0.6696, 0.7998], ["O", "2i", 0.2347, 0.4261, 0.5197], ["O", "2i", 0.3003, 0.8002, 0.5031], ["O", "2i", 0.4069, 0.3826, 0.1982]], "relaxed_in": "r²SCAN+U (U = 2.5 eV on Fe)", "starting_structure": "a calculated one from the Alexandria database"}, "values": {"band_gap_eV": 1.96, "gap_type": "indirect, but nearly direct", "least_direct_gap_eV": 1.98, "sizes_of_the_largest_moments_within_atomic_spheres_μB": {"Fe": 4.07, "O": 0.56}}, "ground_state": {"method": "r²SCAN+U", "program": "dft", "energy_above_hull_meV_per_atom": 120, "band_gap_eV": 0.79, "magnetic_order": "antiferromagnetic"}, "notes_on_the_results": {"notes": ["The remaining notes are on the crystal's structure and ground state.", "Another structure of this formula, one from the Materials Project in space group P2_1/c, lies 23 meV per atom below the crystal."]}, "run_times": {"this_property": ["HSE06 single point with band energies (40 atoms, 18 k-points, bands at 6 k-points, spin-polarised): 62 s on 32 vCPUs (AMD EPYC)."]}}